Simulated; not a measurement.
{"formula": "Li4MnRhO6", "space_group": "C2", "property": "electric field gradients and quadrupole couplings", "method": {"name": "r²SCAN+U (U = 1.7 eV on Mn)", "program": "dft", "known_error": "In our tests on 74 crystals, none a known magnet or with a U, 83 quadrupole couplings lay typically 10% from the measured ones, but small ones can be far off, and in four salts with nearly degenerate d orbitals Fe's Mössbauer splittings were mostly 1.6 to 3 times too large."}, "notes": ["The gradients are for atoms at rest. Vzz is the tensor's principal value of largest size. A coupling is the size of eQVzz/h, for the isotope's tabulated quadrupole moment Q (Stone, IAEA, INDC(NDS)-0833, 2021). A site's number counts its element's sites in the structure's order.", "The gradients are those of the magnetic state, whose order, uneven filling of the orbitals or slight distortion can give a site a gradient or an asymmetry that the structure's symmetry forbids. Where it makes a site's atoms differ, the largest is given. An NQR line leaves out the hyperfine field of that order, which would split it.", "The remaining notes are on the crystal's structure and ground state.", "r²SCAN+U can choose the wrong magnetic order, or give one to a crystal that really has none."], "caution": "The crystal's structure or ground state is in some doubt; see the notes after the results.", "structure": {"cell": {"a": 5.046, "b": 8.628, "c": 5.046, "beta": 110.08}, "sites": [["Li", "2a", 0, 0, 0], ["Li", "2a", 0, 0.3204, 0], ["Li", "2a", 0, 0.6662, 0], ["Li", "2b", 0, 0.1677, 0.5], ["Mn", "2b", 0, 0.4957, 0.5], ["Rh", "2b", 0, 0.8335, 0.5], ["O", "4c", 0.2264, 0.6579, 0.7297], ["O", "4c", 0.2375, 0.4885, 0.2738], ["O", "4c", 0.2403, 0.343, 0.7326]], "relaxed_in": "r²SCAN+U (U = 1.7 eV on Mn)", "starting_structure": "a calculated one from the Open Quantum Materials Database"}, "values": {"sites": {"Li1": {"Vzz_1e21_V_per_m2": 0.136, "asymmetry": 0.28, "isotope": "7Li", "quadrupole_coupling_size_MHz": 0.131, "highest_NQR_line_MHz": 0.067}, "Li2": {"Vzz_1e21_V_per_m2": -0.031, "asymmetry": 0.56, "isotope": "7Li", "quadrupole_coupling_size_MHz": 0.03, "highest_NQR_line_MHz": 0.016}, "Li3": {"Vzz_1e21_V_per_m2": -0.125, "asymmetry": 0.2, "isotope": "7Li", "quadrupole_coupling_size_MHz": 0.121, "highest_NQR_line_MHz": 0.061}, "Li4": {"Vzz_1e21_V_per_m2": 0.016, "asymmetry": 0.6, "isotope": "7Li", "quadrupole_coupling_size_MHz": 0.016, "highest_NQR_line_MHz": 0.008}, "Mn": {"Vzz_1e21_V_per_m2": 1.36, "asymmetry": 0.26, "Vzz_axis": "towards a neighbouring O", "isotope": "55Mn", "quadrupole_coupling_size_MHz": 10.8, "highest_NQR_line_MHz": 3.21}, "Rh": {"Vzz_1e21_V_per_m2": -18.8, "asymmetry": 0.12}, "O1": {"Vzz_1e21_V_per_m2": -9.07, "asymmetry": 0.32, "isotope": "17O", "quadrupole_coupling_size_MHz": 5.61, "highest_NQR_line_MHz": 1.65}, "O2": {"Vzz_1e21_V_per_m2": 5.34, "asymmetry": 0.79, "isotope": "17O", "quadrupole_coupling_size_MHz": 3.3, "highest_NQR_line_MHz": 0.905}, "O3": {"Vzz_1e21_V_per_m2": -9.17, "asymmetry": 0.47, "isotope": "17O", "quadrupole_coupling_size_MHz": 5.67, "highest_NQR_line_MHz": 1.64}}}, "ground_state": {"method": "r²SCAN+U", "program": "dft", "energy_above_hull_meV_per_atom": 12, "magnetic_order": "antiferromagnetic"}, "notes_on_the_results": {"notes": ["By Löwdin's projections, Mn's d orbitals hold 5.00 electrons, and dxy + dx²−y² − (dxz + dyz)/2 − dz² is +0.03, with z along the axis of Vzz. These counts move charge from anions to cations, so they compare only between sites with like neighbours, and to about 0.03 electron. A positive imbalance makes Vzz more positive, but uneven p orbitals, which aren't counted, often outweigh it.", "The remaining notes are on the crystal's structure and ground state.", "The electrons with a U may settle in several states, and this is the lowest that a search found in this cell.", "The crystal has moments on Rh, which has no U, and in our tests on such compounds so narrow a gap in r²SCAN+U was typically a seventh of HSE06's.", "The ground state leaves out spin–orbit coupling, which is strong on Rh, and can change or remove the moments, and with them the order and any gap."]}, "run_times": {"this_property": ["r²SCAN+U single point with electric field gradients (24 atoms, 500 k-points, spin-polarised): 47 s on 16 vCPUs (AMD EPYC).", "r²SCAN+U single point (24 atoms, 500 k-points, spin-polarised): 49 s on 16 vCPUs (AMD EPYC).", "Together these used 26 vCPU-minutes."]}}